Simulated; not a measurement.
{"series": "N in place of Se at the dislocations of ZnSe", "what_changes": "the dislocation", "about": "These values are gathered from the members' own records, and the series may have further members that aren't given here. A pair of members is compared in the methods that have both. The methods disagree on it if two put it in opposite orders, each by more than any stated margin, and it's otherwise too close to tell if one is within that margin. Signs are counted likewise. A percentage is null where the mean size is within the margin. Agreement between methods doesn't show that they're right.", "quantities": [{"quantity": "the binding energy at the best place found, with the Fermi level at mid-gap unless a note says otherwise, in eV (positive for attraction)", "methods_and_checks": ["Plane-wave PAW DFT, on periodic arrays of dislocations 1 to 4 nm apart. r²SCAN relaxed the structures, and the other methods are single points. This kind of calculation missed its small check against measurements. In Si, r²SCAN binds neutral O 44% and neutral B 90% more strongly than measured, and neutral Au 53% more weakly, though measurements average over sites. A weaker check of sites, mostly against images of nitride alloys, passed with 9 of 10: in eight cases in GaN, AlN and diamond (four from one experiment) r²SCAN puts the solute on the observed side of the core, as its size alone would, and in GaN it picks the dislocation that gathers more Al, but not the one that gathers more Mg. Binding energies in other hosts, and the charge levels, are unchecked."], "members": [{"member": "30° Shockley partial (Se core)", "note": "Its charge is +1 at the core and −1 in the perfect crystal. Its record lists doubts.", "dielectric-dependent r²SCAN hybrid": 0.01}, {"member": "30° Shockley partial (Zn core)", "note": "Its charge is −1 at the core and −1 in the perfect crystal. Its record lists doubts."}, {"member": "perfect screw dislocation (glide set)", "note": "Its charge is −1 at the core and −1 in the perfect crystal.", "r²SCAN": 0.3, "HSE06": 0.28, "dielectric-dependent r²SCAN hybrid": 0.32}]}]}